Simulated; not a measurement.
{"formula": "La3RhGa", "space_group": "C2/m", "property": "orbital make-up of the electronic states", "method": {"name": "r²SCAN, with Löwdin's projections of the states", "program": "our DFT code", "known_error": "In our tests on 61 crystals, our DFT code and VASP agreed within 0.05 eV on a centre and 1 point on a share nine times in ten, but another choice of orbitals often changes a share by 10 to 60% of itself, and typically moves a centre by 0.1 eV, or by 0.3 for an early metal's d and 0.7 for a metal's p."}, "notes": ["Our DFT code projects the states on free atoms' orbitals, made orthogonal by Löwdin's method, and our own script averages over energy, so counts and shares are approximate.", "A shell's centre is the mean energy of the middle 80% of its filled states, over all its element's atoms, and its marks are the means around their 10% and 90% points. Its count includes its share of the bonds, so a formally empty shell has one too.", "Energies are from the Fermi level, and states are counted down to −12 eV, or −17 for La 5d, Ga 4s and Ga 4p. A shell may have gaps between its marks, so its centre is a mean and needn't be a level. Weight in a distant band can pull a mark far out, and the centre too.", "Densities of states are of both spins, and are converged to about 5%, except beside narrow peaks and in dips. Those at the Fermi level are averaged over about 0.1 eV, so beside a steep edge they take in its tail.", "The rest of the states lies in shells that aren't named, such as most elements' outer s, or in no orbital, as between the atoms. Most metals' empty p shells aren't projected on, so their neighbours' counts and shares take in part of that weight.", "The d shell of La is wide enough to take in part of the neighbours' states, so its weight in the filled states and at the Fermi level can be too high.", "The f shell of La is empty in the free atom, so its count is mixed in from other states, and its weight in the filled states and at the Fermi level depends much on the projection."], "caution": "The crystal's structure or ground state is in some doubt; see the notes after the results.", "values": {"filled_shells": {"La 5d": {"electrons_per_atom": 2.1, "centre_eV": -1.56, "lower_mark_eV": -4.0, "upper_mark_eV": -0.3}, "La 4f": {"electrons_per_atom": 0.2, "centre_eV": -1.44, "lower_mark_eV": -3.3, "upper_mark_eV": -0.2}, "Rh 4d": {"electrons_per_atom": 8.3, "centre_eV": -2.58, "lower_mark_eV": -3.4, "upper_mark_eV": -1.6}, "Ga 4s": {"electrons_per_atom": 1.2, "centre_eV": -5.72, "lower_mark_eV": -6.6, "upper_mark_eV": -4.1}, "Ga 4p": {"electrons_per_atom": 2.1, "centre_eV": -1.16, "lower_mark_eV": -3.3, "upper_mark_eV": -0.3}}, "states_at_the_fermi_level_per_eV_per_atom": 0.76, "mean_states_per_eV_per_atom_in_ranges_from_the_fermi_level": {"−1.5 to 0 eV": 0.87, "−0.3 to 0 eV": 0.83, "0 to 0.3 eV": 0.8, "0 to 1.5 eV": 1.11}, "shares_at_the_fermi_level_percent": {"La 5d": 61, "Ga 4p": 15, "La 4f": 7, "Rh 4d": 6, "Ga 4s": 1, "the rest": 11}, "states_at_the_fermi_level_per_eV_per_atom_of_its_element": {"La 5d": 0.78, "La 4f": 0.084, "Rh 4d": 0.22, "Ga 4s": 0.025, "Ga 4p": 0.57}}, "structure": {"cell": {"a": 14.794, "b": 4.542, "c": 10.199, "beta": 122.2}, "sites": [["La", "4i", 0.095, 0, 0.4416], ["La", "4i", 0.3364, 0, 0.1794], ["La", "4i", 0.3678, 0, 0.8071], ["Rh", "4i", 0.2753, 0, 0.4204], ["Ga", "4i", 0.0655, 0, 0.931]], "relaxed_in": "r²SCAN", "starting_structure": "a calculated one from the Alexandria database"}, "ground_state": {"method": "r²SCAN", "program": "our DFT code", "energy_above_hull_meV_per_atom": 78, "magnetic_order": "ferrimagnetic", "kind_of_order_is_decided_in_this_method": false}, "notes_on_the_results": {"notes": ["Within 1.5 eV of the Fermi level the density of states, per eV and atom and averaged over about 0.1 eV, is highest (1.60) at +1.45 eV. Within 1.5 eV of the Fermi level it is lowest (0.61) at −1.20 eV.", "The remaining notes are on the crystal's structure and ground state.", "The magnetic order is undecided, since a rougher run with opposed spins, which are slight within the atomic spheres, ended near or below parallel spins and wasn't followed up. DFT often gives a metal weak moments that the real one lacks, so this one's may not be real."]}, "run_times": {"this_property": ["Our DFT code, r²SCAN single point with density of states, 2 runs (10 atoms, 9×9×9 k-mesh, 16×16×16 k-mesh for the density of states, spin-polarised): 10 to 20 min each on 16 vCPUs (Intel Xeon)."]}}